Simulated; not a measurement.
{"formula": "Ca2CrTaO6", "space_group": "P2_1/c", "property": "Bader charges", "method": {"name": "r²SCAN+U (U = 1 eV on Cr), with Bader's analysis of the density", "program": "our DFT code", "known_error": "In our tests on over 100 crystals, our DFT code's and VASP's mean charges of an element differed by 0.01 e in the median, and by about 0.3 e at most, in perchlorates, where our DFT code's match a calculation with all the electrons."}, "notes": ["A Bader charge is not an oxidation state: in a salt it's usually smaller, and in an alloy it also counts how the atoms share the space.", "Our own script averages the atoms' charges, and gives any maximum of the density on a bond between two like atoms of a non-metal or metalloid to those atoms.", "The values leave out spin–orbit coupling.", "The remaining notes are on the crystal's structure and ground state.", "In our tests on oxides, the gap in r²SCAN with a U missed measured ones by 0.5 eV on average, and was about as often too wide as too narrow.", "r²SCAN+U can choose the wrong magnetic order, or give one to a crystal that really has none."], "caution": "The crystal's structure or ground state is in some doubt; see the notes after the results.", "values": {"mean_charges_e": {"Ca": 1.6, "Cr": 1.9, "Ta": 2.97, "O": -1.35}, "mean_basin_volumes_Å3": {"Ca": 11.3, "Cr": 7.6, "Ta": 8.8, "O": 12.6}}, "structure": {"cell": {"a": 5.406, "b": 5.517, "c": 9.393, "beta": 124.93}, "sites": [["Ca", "4e", 0.2383, 0.0454, 0.7486], ["Cr", "2a", 0, 0, 0], ["Ta", "2d", 0.5, 0, 0.5], ["O", "4e", 0.1639, 0.2067, 0.4574], ["O", "4e", 0.2495, 0.7088, 0.455], ["O", "4e", 0.3343, 0.0235, 0.2503]], "relaxed_in": "r²SCAN+U (U = 1 eV on Cr)", "starting_structure": "a calculated one from the Materials Project"}, "ground_state": {"method": "r²SCAN+U", "program": "our DFT code", "energy_above_hull_meV_per_atom": 0, "magnetic_order": "antiferromagnetic"}, "notes_on_the_results": {"notes": ["The remaining notes are on the crystal's structure and ground state.", "Learned potentials relaxed some other structures of this formula and put them higher, and DFT didn't calculate them, so one may still be lower."]}, "run_times": {"this_property": ["Our DFT code, r²SCAN+U single point with Bader charges (20 atoms, 200 k-points, spin-polarised): 61 s on 16 vCPUs (AMD EPYC)."]}}